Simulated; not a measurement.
{"material": "amorphous SiO₂/largely crystalline HfO₂ with an oxide layer of 75% Pb and 25% Th", "family": "dipole layers between amorphous silica and largely crystalline hafnia", "design": {"dopant": "Pb", "codopant": "Th", "share": 25}, "added_cations_1e14_per_cm2": {"Pb": 5.44, "Th": 1.81}, "method": "Learned potentials made this structure. NEP89 quenched the two films, and PET-MAD relaxed them, and then, with every mass set to 25 u, melted the middle of the stack at 5000 K, held it at 3200 K for 4.5 ps, cooled it to 1400 K in 9 ps and then to 100 K, and relaxed it. r²SCAN at 500 eV (PAW, Γ point, dipole correction) then relaxed it for up to 12 steps, towards 0.12 eV/Å. Atoms tagged 0 stayed where the potentials put them, and those tagged 2 moved as one body. The undoped stacks' and crystalline oxides' values were calculated beforehand in the DFT code, with the same PAW files. A threshold shift is the vacuum step of a blank, which is the same stack with a layer of HfO₂, less this stack's.", "check_against_measurements": "This method missed its check: for six elements, differences between mean shifts were 0.32 V off, where 0.25 was allowed and predicting no change gives 0.44. That supports a large change's direction, and not its size. The other quantities are unchecked. No measured shift was compared for Pb. No measured shift was compared for Th.", "limits": "There is no silicon channel, gate metal or fixed charge, and the layer was put at the interface by hand. The potentials have no explicit long-range electrostatics. PET-MAD's energies favour large dipoles more than r²SCAN's do, so it probably exaggerates differences between layers. The slab's free faces can set its gap. The melt's height is fixed by an assumed volume for each oxide, which the added thickness mostly repeats.", "note": "This is one small glass. Its step scatters from glass to glass by 0.6 to 1.2 V, depending on the layer, so only the mean of many is a prediction. A state's shares are as the DFT code divides it among the atoms, and another division would give other shares.", "zero_of_the_shifts": "The blank only adds HfO₂ to HfO₂, which should shift nothing, yet its vacuum step lies 0.26 ± 0.05 V from that of the stack with no layer, for an unknown cause. So the zero of these shifts is unsure by about that much, and those from the blank were mostly more negative than the measured ones.", "threshold_shift_of_all_cells_V": {"mean": -0.705, "standard_error": 0.078, "cells": 128, "mean_from_the_stack_with_no_layer": -0.44}, "r2SCAN": {"vacuum_step_hafnia_less_silica_eV": -0.957, "slab_gap_eV": 3.114, "highest_filled_state_shares": {"O": 0.75, "Si": 0.02, "Hf": 0.02, "Th": 0.0, "Pb": 0.2}, "lowest_empty_state_shares": {"O": 0.39, "Si": 0.01, "Hf": 0.03, "Th": 0.01, "Pb": 0.55}, "threshold_shift_V": -0.592, "largest_force_left_eV_per_angstrom": 0.206, "dopants": {"Pb": {"effective_coordination_number": 3.39, "oxygen_bond_angstrom": 2.344, "share_of_its_oxygens_on_Si": 0.56, "share_of_its_oxygens_on_Hf": 0.56}, "Th": {"effective_coordination_number": 6.96, "oxygen_bond_angstrom": 2.352, "share_of_its_oxygens_on_Si": 0.23, "share_of_its_oxygens_on_Hf": 0.85}}, "Si_O_Si_bridges": 42, "oxygens_on_one_Si": 12, "O_O_bonds": 0}, "structure_from_the_learned_potentials": {"cell_angstrom": [10.5, 10.5, 30.0], "elements": "O O Si O O O O O O O Si O O O Si Si O O Si Si O O Si Si O O Si O Si Si O Si Si Si Si Si O Si Si O Si O Si O O O O O Si O O O O O O Si O O O O O O O Si O O Si O O O O O Hf O O Hf O O O O O Hf Hf Hf O Hf O O O O Hf O O O Hf O O Hf Hf O O O O O O O Hf O O O Hf Hf Hf O O O O O O O O Hf O O O Hf Hf Hf O Hf O Hf O O Hf O O O O Hf Hf Hf O O Th O Pb Pb Pb Pb O O O O O Pb O Th O O O Pb", "tags": "010111010010110100001001011111000111000000000101000011110111110111111000211212212211112222212211112211211212211121122121221121121222211211221221111111111111111111", "positions_angstrom": [[8.918, 8.432, 8.517], [1.213, 1.386, 14.076], [9.775, 1.052, 7.284], [5.44, 8.636, 11.62], [7.85, 10.121, 10.303], [5.559, 0.69, 11.192], [4.837, 8.443, 8.115], [10.203, 5.036, 19.042], [6.283, 1.078, 8.731], [0.777, 1.049, 6.696], [0.347, 7.55, 11.708], [5.702, 6.305, 5.687], [0.32, 0.769, 11.594], [5.146, 6.556, 10.129], [7.134, 6.383, 6.559], [8.257, 1.272, 15.04], [3.78, 4.45, 5.432], [2.109, 9.531, 5.571], [1.842, 8.138, 6.413], [5.511, 2.351, 8.086], [1.403, 8.081, 12.771], [2.535, 3.349, 7.386], [4.111, 5.93, 6.083], [8.769, 3.426, 10.566], [6.579, 3.515, 7.863], [10.078, 9.805, 13.724], [0.406, 1.528, 10.14], [1.162, 6.568, 10.643], [10.465, 0.764, 13.204], [8.609, 8.7, 10.071], [4.159, 5.885, 7.707], [8.142, 3.76, 7.585], [2.794, 3.078, 8.955], [2.25, 1.354, 15.306], [1.902, 5.242, 11.222], [9.854, 5.066, 12.801], [8.94, 2.442, 6.984], [2.239, 0.499, 6.27], [9.228, 8.556, 6.927], [8.087, 7.658, 6.157], [5.133, 6.892, 8.55], [8.111, 5.044, 6.56], [3.501, 2.99, 6.121], [4.367, 2.756, 9.154], [4.866, 2.257, 6.611], [10.29, 2.944, 10.529], [2.849, 6.98, 5.764], [8.665, 4.369, 11.865], [3.508, 9.333, 8.445], [3.264, 0.193, 7.551], [6.653, 6.576, 8.101], [2.259, 8.384, 7.982], [7.607, 7.548, 10.619], [0.842, 4.567, 12.27], [3.234, 5.623, 12.09], [4.496, 9.958, 11.369], [0.204, 7.961, 6.469], [2.422, 4.311, 9.961], [7.634, 2.251, 10.699], [6.128, 6.223, 12.491], [3.539, 9.98, 12.616], [10.325, 2.443, 18.687], [8.663, 4.085, 9.096], [6.869, 0.887, 10.25], [3.629, 9.751, 9.985], [9.694, 4.812, 14.366], [6.173, 7.25, 11.27], [1.89, 1.816, 9.523], [9.728, 6.65, 12.477], [9.102, 10.183, 6.674], [2.8, 1.732, 5.339], [9.939, 0.973, 8.904], [10.321, 7.942, 24.235], [5.154, 5.082, 20.944], [5.046, 2.512, 20.798], [6.821, 2.694, 24.237], [3.453, 10.18, 18.946], [1.574, 3.988, 24.609], [3.321, 1.219, 22.847], [10.018, 8.649, 10.847], [10.319, 9.194, 22.651], [3.321, 2.693, 24.235], [5.118, 1.052, 19.285], [10.34, 8.958, 20.507], [10.358, 10.14, 18.831], [8.585, 6.364, 19.484], [8.571, 1.549, 24.661], [3.321, 6.47, 22.849], [6.822, 6.469, 22.849], [8.569, 9.238, 24.609], [8.571, 5.357, 23.136], [8.595, 10.295, 20.89], [10.322, 6.472, 22.845], [1.57, 1.547, 24.659], [5.519, 1.596, 15.578], [7.523, 2.533, 15.839], [5.051, 10.343, 20.993], [10.31, 3.642, 20.491], [3.321, 7.943, 24.236], [5.071, 1.547, 24.661], [1.61, 2.56, 20.578], [1.579, 10.3, 20.901], [10.32, 1.22, 22.848], [4.956, 3.517, 16.009], [9.097, 0.508, 16.252], [5.072, 6.797, 24.661], [3.426, 4.199, 17.268], [6.82, 9.193, 22.652], [10.32, 3.944, 22.655], [5.046, 7.811, 20.747], [5.116, 6.339, 19.277], [6.824, 8.922, 20.562], [6.822, 7.942, 24.236], [10.271, 7.489, 18.944], [1.513, 5.089, 20.95], [5.067, 3.988, 24.61], [8.568, 3.989, 24.611], [3.549, 2.546, 18.667], [6.821, 1.22, 22.849], [6.872, 7.478, 18.992], [8.573, 6.797, 24.661], [5.071, 0.107, 23.136], [8.59, 7.787, 20.878], [3.332, 5.009, 19.187], [3.321, 3.943, 22.651], [3.344, 3.619, 20.618], [6.825, 3.645, 20.502], [1.57, 0.107, 23.134], [1.566, 7.761, 20.706], [5.071, 5.357, 23.137], [5.07, 9.237, 24.609], [8.57, 0.108, 23.136], [6.821, 3.942, 22.653], [3.756, 1.246, 14.773], [3.283, 8.881, 20.554], [1.569, 9.238, 24.607], [3.306, 7.533, 18.866], [8.571, 2.565, 20.594], [3.321, 9.192, 22.652], [10.321, 2.693, 24.237], [1.492, 6.275, 19.226], [1.57, 5.358, 23.137], [1.57, 6.797, 24.661], [8.54, 5.066, 21.032], [1.598, 1.098, 18.762], [6.893, 0.478, 14.623], [6.749, 4.822, 16.422], [5.055, 4.438, 11.864], [10.331, 9.15, 15.719], [10.499, 4.064, 16.283], [9.18, 1.686, 13.744], [6.96, 4.987, 18.941], [1.917, 0.076, 16.355], [5.082, 0.611, 17.177], [4.825, 5.746, 17.301], [3.858, 9.154, 16.944], [2.087, 2.705, 16.275], [8.507, 1.038, 18.751], [6.632, 2.351, 18.848], [6.674, 10.191, 19.016], [1.784, 5.372, 17.2], [3.395, 7.904, 13.396]]}, "structure_after_r2SCAN": {"cell_angstrom": [10.5, 10.5, 30.0], "elements": "O O Si O O O O O O O Si O O O Si Si O O Si Si O O Si Si O O Si O Si Si O Si Si Si Si Si O Si Si O Si O Si O O O O O Si O O O O O O Si O O O O O O O Si O O Si O O O O O Hf O O Hf O O O O O Hf Hf Hf O Hf O O O O Hf O O O Hf O O Hf Hf O O O O O O O Hf O O O Hf Hf Hf O O O O O O O O Hf O O O Hf Hf Hf O Hf O Hf O O Hf O O O O Hf Hf Hf O O Th O Pb Pb Pb Pb O O O O O Pb O Th O O O Pb", "tags": "010111010010110100001001011111000111000000000101000011110111110111111000211212212211112222212211112211211212211121122121221121121222211211221221111111111111111111", "positions_angstrom": [[8.918, 8.432, 8.517], [1.541, 1.517, 13.643], [9.775, 1.052, 7.284], [5.458, 8.564, 11.684], [7.828, 10.096, 10.294], [5.51, 0.603, 11.212], [4.837, 8.443, 8.115], [10.829, 5.204, 18.155], [6.283, 1.078, 8.731], [0.777, 1.049, 6.696], [0.326, 7.572, 11.712], [5.702, 6.305, 5.687], [0.628, 0.608, 11.332], [5.127, 6.563, 10.126], [7.134, 6.383, 6.559], [8.616, 1.549, 14.454], [3.78, 4.45, 5.432], [2.109, 9.531, 5.571], [1.842, 8.138, 6.413], [5.511, 2.351, 8.086], [1.233, 7.931, 12.999], [2.535, 3.349, 7.386], [4.111, 5.93, 6.083], [8.724, 3.36, 10.543], [6.579, 3.515, 7.863], [10.199, 10.013, 13.49], [0.454, 1.525, 10.034], [1.289, 6.67, 10.696], [10.761, 0.863, 12.882], [8.6, 8.683, 10.074], [4.159, 5.885, 7.707], [8.142, 3.76, 7.585], [2.794, 3.078, 8.955], [2.761, 1.409, 14.673], [1.913, 5.252, 11.203], [9.784, 5.087, 12.665], [8.94, 2.442, 6.984], [2.239, 0.499, 6.27], [9.228, 8.556, 6.927], [8.087, 7.658, 6.157], [5.133, 6.892, 8.55], [8.111, 5.044, 6.56], [3.501, 2.99, 6.121], [4.367, 2.756, 9.154], [4.866, 2.257, 6.611], [10.241, 2.847, 10.576], [2.849, 6.98, 5.764], [8.582, 4.335, 11.817], [3.508, 9.333, 8.445], [3.264, 0.193, 7.551], [6.653, 6.576, 8.101], [2.259, 8.384, 7.982], [7.598, 7.524, 10.616], [0.781, 4.598, 12.188], [3.22, 5.533, 12.146], [4.465, 9.84, 11.401], [0.204, 7.961, 6.469], [2.38, 4.314, 9.945], [7.568, 2.217, 10.701], [6.152, 6.138, 12.499], [3.434, 9.751, 12.599], [10.973, 2.621, 17.917], [8.663, 4.085, 9.096], [6.814, 0.837, 10.261], [3.622, 9.697, 9.996], [9.603, 4.98, 14.243], [6.168, 7.181, 11.269], [1.904, 1.822, 9.417], [9.616, 6.633, 12.242], [9.102, 10.183, 6.674], [2.8, 1.732, 5.339], [9.939, 0.973, 8.904], [10.952, 8.109, 23.419], [5.764, 5.261, 20.126], [5.675, 2.699, 20.048], [7.452, 2.862, 23.422], [4.116, 10.382, 18.174], [2.205, 4.155, 23.794], [3.952, 1.386, 22.032], [10.03, 8.676, 10.83], [10.951, 9.361, 21.836], [3.952, 2.86, 23.42], [5.746, 1.285, 18.516], [10.97, 9.126, 19.693], [10.997, 10.339, 18.034], [9.195, 6.547, 18.647], [9.202, 1.716, 23.846], [3.952, 6.637, 22.034], [7.453, 6.636, 22.034], [9.201, 9.405, 23.794], [9.203, 5.524, 22.321], [9.209, 10.465, 20.094], [10.953, 6.639, 22.03], [2.201, 1.714, 23.844], [5.911, 1.876, 14.73], [7.788, 2.876, 15.036], [5.686, 10.507, 20.2], [10.954, 3.848, 19.69], [3.952, 8.11, 23.421], [5.702, 1.714, 23.845], [2.254, 2.757, 19.79], [2.216, 10.469, 20.094], [10.952, 1.388, 22.033], [5.235, 3.865, 14.753], [9.447, 0.896, 15.714], [5.703, 6.964, 23.846], [4.025, 4.4, 16.437], [7.451, 9.36, 21.837], [10.951, 4.111, 21.839], [5.671, 7.969, 19.886], [5.796, 6.483, 18.422], [7.428, 9.101, 19.73], [7.454, 8.109, 23.421], [10.909, 7.672, 18.127], [2.112, 5.288, 20.129], [5.698, 4.155, 23.794], [9.199, 4.156, 23.796], [4.209, 2.777, 17.922], [7.452, 1.387, 22.034], [7.505, 7.702, 18.129], [9.205, 6.964, 23.846], [5.702, 0.274, 22.321], [9.205, 7.972, 20.034], [3.93, 5.232, 18.376], [3.952, 4.11, 21.836], [3.987, 3.83, 19.804], [7.452, 3.856, 19.708], [2.201, 0.274, 22.318], [2.203, 7.936, 19.897], [5.702, 5.524, 22.322], [5.702, 9.404, 23.794], [9.201, 0.275, 22.321], [7.452, 4.109, 21.838], [4.17, 1.439, 13.904], [3.926, 9.056, 19.745], [2.2, 9.405, 23.792], [3.906, 7.752, 18.004], [9.21, 2.785, 19.834], [3.952, 9.359, 21.837], [10.952, 2.86, 23.422], [2.15, 6.487, 18.423], [2.201, 5.525, 22.322], [2.201, 6.964, 23.846], [9.218, 5.273, 20.214], [2.271, 1.283, 17.993], [7.315, 0.695, 13.959], [7.245, 5.227, 15.007], [5.024, 4.262, 12.15], [10.788, 9.303, 15.377], [11.082, 4.123, 15.846], [9.581, 1.971, 13.205], [7.573, 5.224, 18.19], [2.535, 0.087, 15.668], [5.564, 1.001, 16.387], [5.423, 5.87, 16.489], [4.591, 9.345, 16.19], [2.696, 2.69, 15.734], [9.114, 1.239, 18.063], [7.267, 2.559, 18.098], [7.256, 10.388, 18.187], [2.409, 5.535, 16.346], [3.312, 7.678, 13.426]]}, "run_times": ["melt and quench of 2 cells with the learned potential PET-MAD, 64 runs (162 atoms): 2,107 to 6,017 s each on 4 vCPUs (AMD EPYC, Intel Xeon).", "r²SCAN relaxation, 128 runs (162 atoms): 150 to 1,161 s each on 16 vCPUs (AMD EPYC, Intel Xeon).", "HSE06 single point, 4 runs (162 atoms): 513 to 1,019 s each on 16 vCPUs (AMD EPYC, Intel Xeon)."]}